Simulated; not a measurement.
{"series": "V adatoms on faces of Mo", "what_changes": "the face", "about": "These values are gathered from the members' own records, and the series may have further members that aren't given here. A pair of members is compared in the methods that have both. The methods disagree on it if two put it in opposite orders, each by more than any stated margin, and it's otherwise too close to tell if one is within that margin. Signs are counted likewise. A percentage is null where the mean size is within the margin. Agreement between methods doesn't show that they're right.", "quantities": [{"quantity": "barrier for hopping, in the easiest direction, in eV", "methods_and_checks": ["Plane-wave PAW in the DFT code. Sites and paths were searched on a learned potential that was corrected to each member's first method, and were converged in every semilocal one, while any hybrid's values are single points. A barrier for hopping is the highest saddle on the lowest route that was found from the adatom's lowest site to a copy of it, less that site's energy. On flat faces, mostly of metals, r²SCAN+rVV10's barriers have a median error of 26% against 87 measurements, which misses our mark of 20%."], "members": [{"member": "Mo(100)", "note": "Its own record lists a doubt.", "PBEsol": 0.899, "r²SCAN+rVV10": 0.86, "RPBE": 0.936}, {"member": "Mo(110)", "note": "Its own record lists a doubt.", "r²SCAN+rVV10": 0.41, "PBEsol": 0.412, "RPBE": 0.399}, {"member": "Mo(211)", "note": "Its own record lists a doubt.", "r²SCAN+rVV10": 0.438, "PBEsol": 0.496, "RPBE": 0.454}], "agreement": {"margin": 0.02, "all methods": {"on_each_member's_sign": {"agree": 3, "disagree": 0}, "on_each_pair's_order": {"agree": 3, "disagree": 0}}, "r²SCAN+rVV10 against PBEsol": {"on_each_member's_sign": {"agree": 3, "disagree": 0}, "on_each_pair's_order": {"agree": 3, "disagree": 0}, "mean_difference": -0.033, "mean_absolute_difference_as_percent_of_the_mean_size": 5.5, "mean_absolute_difference_in_changes_between_members_as_percent_of_their_mean_size": 11.5}, "RPBE against PBEsol": {"on_each_member's_sign": {"agree": 3, "disagree": 0}, "on_each_pair's_order": {"agree": 3, "disagree": 0}, "mean_difference": -0.006, "mean_absolute_difference_as_percent_of_the_mean_size": 5.1, "mean_absolute_difference_in_changes_between_members_as_percent_of_their_mean_size": 16.2}}}, {"quantity": "adsorption energy, in eV", "methods_and_checks": ["Plane-wave PAW in the DFT code. Sites and paths were searched on a learned potential that was corrected to each member's first method, and were converged in every semilocal one, while any hybrid's values are single points. An adsorption energy is from the clean slab and the free atom, and is negative where the atom binds. Against 26 measured adsorption energies of metal atoms, nearly all on metals, r²SCAN+rVV10's median error is 26% (0.53 eV; always guessing the measured median gives 15%), and it binds too strongly in 21. That misses our mark of 10%."], "members": [{"member": "Mo(100)", "note": "Its own record lists a doubt.", "PBEsol": -6.103, "r²SCAN+rVV10": -4.818, "RPBE": -4.9}, {"member": "Mo(110)", "note": "Its own record lists a doubt.", "r²SCAN+rVV10": -4.298, "PBEsol": -5.085, "RPBE": -4.128}, {"member": "Mo(211)", "note": "Its own record lists a doubt.", "r²SCAN+rVV10": -4.597, "PBEsol": -5.478, "RPBE": -4.389}], "agreement": {"margin": 0.02, "all methods": {"on_each_member's_sign": {"agree": 3, "disagree": 0}, "on_each_pair's_order": {"agree": 3, "disagree": 0}}, "r²SCAN+rVV10 against PBEsol": {"on_each_member's_sign": {"agree": 3, "disagree": 0}, "on_each_pair's_order": {"agree": 3, "disagree": 0}, "mean_difference": 0.984, "mean_absolute_difference_as_percent_of_the_mean_size": 17.7, "mean_absolute_difference_in_changes_between_members_as_percent_of_their_mean_size": 48.9}, "RPBE against PBEsol": {"on_each_member's_sign": {"agree": 3, "disagree": 0}, "on_each_pair's_order": {"agree": 3, "disagree": 0}, "mean_difference": 1.08, "mean_absolute_difference_as_percent_of_the_mean_size": 19.5, "mean_absolute_difference_in_changes_between_members_as_percent_of_their_mean_size": 24.2}}}]}